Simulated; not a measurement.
{"formula": "Ba2SrCaTe4", "space_group": "P2/m", "property": "infrared spectrum", "method": {"name": "r²SCAN+rVV10, from the harmonic vibrations at Γ and the Born charges, with the response to a field in r²SCAN", "program": "dft", "known_error": "In our tests of r²SCAN on 200 measured infrared and Raman lines of 41 crystals, half of the frequencies were within 1.6% and nine in ten within 7%, soft ones worst, but no intensity was compared with a measurement."}, "notes": ["By symmetry, the optical modes are 4Ag + 2Bg, seen in Raman spectra alone; and 5Au + 10Bu, seen in infrared spectra alone.", "Only a few kinds of bond are examined in naming a mode's motion, so it may also stretch others.", "The lines are at their harmonic, transverse frequencies. Stability away from Γ wasn't calculated. Intensities are areas, averaged over directions and for a mole of the formula as it's written. A relative one has the largest as 100, and is null where symmetry forbids the line. Brackets give the direction of the field that is absorbed. Only the main shares of the kinetic energy are given.", "The values leave out spin–orbit coupling.", "The remaining notes are on the crystal's structure and ground state.", "The gap in r²SCAN+rVV10 is typically 20 to 30% too narrow, by our tests.", "With spin–orbit coupling a gap in r²SCAN+rVV10 is usually too narrow, so it needn't be nearer the real one than the gap without."], "caution": "Some of these results are doubtful; see the notes after them.", "values": {"infrared_active_lines": 15, "strongest_line_cm-1": 125, "its_intensity_km_per_mol": 274, "total_intensity_km_per_mol": 1432, "highest_polar_longitudinal_frequency_cm-1": 185, "lines": [{"frequency_cm-1": 46, "symmetry": "Bu (⊥ b)", "relative_intensity": 0, "raman_active": false, "kinetic_energy": "Te 54%, Ba 37%"}, {"frequency_cm-1": 47, "symmetry": "Au (∥ b)", "relative_intensity": 0, "raman_active": false, "kinetic_energy": "Te 54%, Ba 36%"}, {"frequency_cm-1": 70, "symmetry": "Bu (⊥ b)", "relative_intensity": 0, "raman_active": false, "kinetic_energy": "Te 47%, Ba 47%"}, {"frequency_cm-1": 78, "symmetry": "Ag", "relative_intensity": null, "raman_active": true, "kinetic_energy": "Te 100%"}, {"frequency_cm-1": 79, "symmetry": "Bg", "relative_intensity": null, "raman_active": true, "kinetic_energy": "Te 100%"}, {"frequency_cm-1": 84, "symmetry": "Au (∥ b)", "relative_intensity": 21, "raman_active": false, "kinetic_energy": "Ba 66%, Te 22%"}, {"frequency_cm-1": 84, "symmetry": "Bu (⊥ b)", "relative_intensity": 21, "raman_active": false, "kinetic_energy": "Ba 66%, Te 18%"}, {"frequency_cm-1": 88, "symmetry": "Au (∥ b)", "relative_intensity": 0, "raman_active": false, "kinetic_energy": "Ba 56%, Sr 32%"}, {"frequency_cm-1": 90, "symmetry": "Bu (⊥ b)", "relative_intensity": 14, "raman_active": false, "kinetic_energy": "Ba 40%, Te 32%, Sr 22%"}, {"frequency_cm-1": 92, "symmetry": "Bg", "relative_intensity": null, "raman_active": true, "kinetic_energy": "Te 100%"}, {"frequency_cm-1": 92, "symmetry": "Ag", "relative_intensity": null, "raman_active": true, "kinetic_energy": "Te 100%"}, {"frequency_cm-1": 103, "symmetry": "Ag", "relative_intensity": null, "raman_active": true, "kinetic_energy": "Te 100%"}, {"frequency_cm-1": 108, "symmetry": "Bu (⊥ b)", "relative_intensity": 96, "raman_active": false, "kinetic_energy": "Ba 56%, Te 31%"}, {"frequency_cm-1": 110, "symmetry": "Ag", "relative_intensity": null, "raman_active": true, "kinetic_energy": "Te 100%"}, {"frequency_cm-1": 115, "symmetry": "Bu (⊥ b)", "relative_intensity": 31, "raman_active": false, "kinetic_energy": "Ba 54%, Te 33%"}, {"frequency_cm-1": 122, "symmetry": "Au (∥ b)", "relative_intensity": 62, "raman_active": false, "kinetic_energy": "Sr 49%, Te 41%", "motion": "stretches Sr–Te"}, {"frequency_cm-1": 125, "symmetry": "Bu (⊥ b)", "relative_intensity": 100, "raman_active": false, "kinetic_energy": "Sr 52%, Te 33%", "motion": "stretches Sr–Te"}, {"frequency_cm-1": 127, "symmetry": "Bu (⊥ b)", "relative_intensity": 10, "raman_active": false, "kinetic_energy": "Sr 43%, Te 36%", "motion": "stretches Sr–Te"}, {"frequency_cm-1": 132, "symmetry": "Au (∥ b)", "relative_intensity": 92, "raman_active": false, "kinetic_energy": "Ca 82%, Te 16%", "motion": "stretches Ca–Te"}, {"frequency_cm-1": 157, "symmetry": "Bu (⊥ b)", "relative_intensity": 34, "raman_active": false, "kinetic_energy": "Ca 65%, Sr 21%", "motion": "stretches Ca–Te"}, {"frequency_cm-1": 169, "symmetry": "Bu (⊥ b)", "relative_intensity": 38, "raman_active": false, "kinetic_energy": "Ca 80%", "motion": "stretches Ca–Te"}]}, "structure": {"cell": {"a": 8.278, "b": 4.78, "c": 8.295, "beta": 109.43}, "sites": [["Ba", "1a", 0, 0, 0], ["Ba", "1e", 0.5, 0.5, 0], ["Sr", "1f", 0, 0.5, 0.5], ["Ca", "1g", 0.5, 0, 0.5], ["Te", "2m", 0.2498, 0, 0.7326], ["Te", "2n", 0.2625, 0.5, 0.2711]], "relaxed_in": "r²SCAN+rVV10", "starting_structure": "a calculated one from the Alexandria database"}, "ground_state": {"method": "r²SCAN+rVV10", "program": "dft", "energy_above_hull_meV_per_atom": 21, "magnetic_order": "none"}, "notes_on_the_results": {"notes": ["The second strongest line, at 108 cm⁻¹, is 96% as strong as the strongest, so a small error could make them change places.", "The Born charges, as means over directions and each element's atoms, are 2.54 for Ba, 2.34 for Sr, 2.40 for Ca and −2.46 for Te."]}, "run_times": {"this_property": ["r²SCAN+rVV10 finite-difference Γ-point phonons with their ground state (8 atoms, 54 k-points): 2.0 min on 16 vCPUs (Intel Xeon).", "r²SCAN DFPT permittivity and Born charges with their ground state (8 atoms, 54 k-points, further k-points of its own for the field's response): 34 s on 16 vCPUs (AMD EPYC).", "Together these used 41 vCPU-minutes."]}}